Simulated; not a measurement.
{"formula": "In2Te3", "space_group": "Imm2", "property": "second-order optical susceptibility", "method": {"name": "r²SCAN perturbation theory to third order, for the electrons at low frequency with the ions held, on the structure from r²SCAN+rVV10", "program": "The DFT code, with our own scripts for the figures over directions", "known_error": "The error of these figures isn't known, since our tests against measurement counted no such run."}, "notes": ["The response has local fields but no excitons, and keeps r²SCAN's own gap, which is about 0.6 eV on its k-mesh, though a mesh can miss the band edges.", "The values leave out spin–orbit coupling.", "The remaining notes are on the crystal's structure and ground state.", "Without spin–orbit coupling, a narrow gap in r²SCAN+rVV10 of a compound of Sb, Te, Hg or Tl can be too wide as well as too narrow."], "caution": "Some of these results are doubtful; see the notes after them.", "structure": {"cell": {"a": 4.377, "b": 13.178, "c": 6.247}, "sites": [["In", "4d", 0, 0.16, 0], ["Te", "2a", 0, 0, 0.2784], ["Te", "4d", 0, 0.3502, 0.2085]], "relaxed_in": "r²SCAN+rVV10", "starting_structure": "a calculated one from the Materials Project"}, "values": {"powder_d_pm_per_V": null, "largest_d_with_pump_and_harmonic_polarised_alike_pm_per_V": null}, "ground_state": {"method": "r²SCAN+rVV10", "program": "dft", "energy_above_hull_meV_per_atom": 9, "magnetic_order": "none"}, "notes_on_the_results": {"notes": ["This run failed a check, so its figures are only in these notes, as calculated, and aren't given as values. In r²SCAN+rVV10 the least direct gap is only 0.61 eV, under our limit of 0.7 eV, below which a response of third order depends strongly on the gap, and may not be converged.", "d = χ⁽²⁾/2 in pm/V, with x, y and z along a, b and c: d₃₁ = −254, d₃₃ = −121, d₃₂ = +80.3, and symmetry gives the rest.", "Kurtz and Perry's root mean square over orientations, as for a powder, is 180 pm/V. With the pump and its harmonic polarised alike, d reaches 319 pm/V, at θ = 51° from z and φ = 0° from x.", "The electrons' refractive index at low frequency is 3.030 for light polarised along a, 3.033 along b and 3.040 along c. Miller's ratio, the powder's d over the cube of the mean susceptibility of 8.21, is 0.326 pm/V. The run bounds its own numerical error at 0.29 pm/V in an entry of d.", "The remaining notes are on the crystal's structure and ground state.", "The crystal lies 9 meV per atom above another structure of this formula, one from our own calculations in space group Cc."]}, "run_times": {"this_property": ["r²SCAN DFPT Raman tensors and χ⁽²⁾ with their ground state (5 atoms, 48 k-points, 384-point k-mesh for the density and further k-points of its own for the field's response): 6.5 min on 16 vCPUs (AMD EPYC)."]}}